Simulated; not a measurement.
{"formula": "Ba3P2Se8", "space_group": "P-3m1", "property": "electric field gradients and quadrupole couplings", "method": {"name": "r²SCAN+rVV10", "program": "dft", "known_error": "In our tests on 74 crystals, 83 quadrupole couplings of various elements lay typically 10% from the measured ones, and within 25% four times in five, though small ones can be far off."}, "notes": ["The gradients are for atoms at rest. Vzz is the tensor's principal value of largest size. A coupling is the size of eQVzz/h, for the isotope's tabulated quadrupole moment Q (Stone, IAEA, INDC(NDS)-0833, 2021). A site's number counts its element's sites in the structure's order."], "caution": "The crystal's structure or ground state is in some doubt; see the notes after the results.", "values": {"sites": {"Ba1": {"Vzz_1e21_V_per_m2": -8.83, "asymmetry": 0.0, "Vzz_axis": "along c", "isotope": "137Ba", "quadrupole_coupling_size_MHz": 50.4, "highest_NQR_line_MHz": 25.2}, "Ba2": {"Vzz_1e21_V_per_m2": 2.63, "asymmetry": 0.0, "Vzz_axis": "along c (towards a neighbouring Se)", "isotope": "137Ba", "quadrupole_coupling_size_MHz": 15.0, "highest_NQR_line_MHz": 7.51}, "P": {"Vzz_1e21_V_per_m2": -0.012, "asymmetry": 0.0}, "Se1": {"Vzz_1e21_V_per_m2": 44.8, "asymmetry": 0.0}, "Se2": {"Vzz_1e21_V_per_m2": 43.5, "asymmetry": 0.05}}}, "structure": {"cell": {"a": 6.94, "c": 9.024}, "sites": [["Ba", "1a", 0, 0, 0], ["Ba", "2d", "1/3", "2/3", 0.3751], ["P", "2d", "1/3", "2/3", 0.7847], ["Se", "2d", "1/3", "2/3", 0.0243], ["Se", "6i", 0.1648, 0.8352, 0.6893]], "relaxed_in": "r²SCAN+rVV10", "starting_structure": "a guess, made by putting other elements into another crystal's structure, and relaxing or resizing it with learned potentials"}, "ground_state": {"method": "r²SCAN+rVV10", "program": "dft", "energy_above_hull_meV_per_atom": 29, "magnetic_order": "none"}, "notes_on_the_results": {"notes": ["The remaining notes are on the crystal's structure and ground state.", "Another structure of this formula, one from the Materials Project in space group P2_1/c, lies 22 meV per atom below the crystal.", "At its size, the gap in r²SCAN+rVV10 is typically 20 to 40% too narrow, by our tests, and can be under half the real one."]}, "run_times": {"this_property": ["r²SCAN+rVV10 single point with electric field gradients (13 atoms, 108 k-points): 15 s on 4 vCPUs (AMD EPYC)."]}}